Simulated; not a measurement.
{"material": "amorphous Si₀.₇Hf₀.₃O₂ on GaN", "family": "amorphous insulators on GaN and silicon carbide", "design": {"channel": "GaN", "host": "Si", "guest": "Hf", "share": 0.3, "nitrogen": 0}, "what": "one cell of amorphous Si₀.₇Hf₀.₃O₂", "formula": "Hf11O74Si26", "method": "Quenched from the melt with the learned potential PET-MAD, which also gave the vibrations, and relaxed with its cell in r²SCAN (our DFT code). The gap with vibrations is from one snapshot, so its difference from the gap at rest is noisy. A gap is at Γ. It passes over one filled level for every 20 anions, and up to as many empty ones that are spread over fewer than ten atoms. The optical permittivity is from r²SCAN in VASP.", "check_against_measurements": {"summary": "Barriers for holes were compared with 18 photoemission values from three groups, mostly of simple oxides on GaN. A change of insulator within one group's values was 0.63 eV off, against 1.03 eV for predicting no change, but among the metal oxides alone it was hardly better than predicting no change. Barriers for electrons failed the same check (1.6 eV off, no better than no change), and oxynitrides, the interface's own dipole and the other properties are unchecked.", "properties": {"barrier for holes": {"bar": "missed, with an error in a change of 0.63 eV, where 0.5 was allowed and predicting no change gives 1.03", "least_change_taken_as_resolved": "0.65 eV"}}, "failed": {"barrier for electrons": "an error in a change of 1.63 eV, against a bar of 0.50 and 1.60 for predicting no change"}}, "caveats": ["The hybrid's gaps of these glasses can miss those of real films by about 2 eV either way. Silica's is 9.9 eV against a measured 8.9 (Afanas'ev and Stesmans, 2000), and MgO's barriers on GaN are 2.3 eV for holes and 0.1 for electrons, against a measured 1.2 and 2.8 (Supardan and colleagues, 2019)."], "caution": "Some of these results are doubtful; see the notes after them.", "quench_ps": 13.8, "partly_crystallised": false, "density_g_cm3": 3.746, "optical_permittivity_zz": 2.486, "gap_ev": {"r2scan": 5.499, "hse06": 6.59, "dielectric_dependent_pbe0": 8.875, "dielectric_dependent_pbe0_with_vibrations": 8.562}, "cations": {"Hf": {"anions_around": 5.545, "median_bond_angstrom": 2.043}, "Si": {"anions_around": 4.0, "median_bond_angstrom": 1.621}}, "largest_force_left_ev_angstrom": 0.022, "structure_from_learned_potential": {"lattice_angstrom": [[11.904, 0.0, 0.0], [0.0, 11.904, 0.0], [0.0, 0.0, 11.904]], "sites_fractional": [["O", 0.7017, 0.6278, 0.9216], ["O", 0.2287, 0.8433, 0.0086], ["O", 0.9426, 0.8025, 0.0608], ["Si", 0.4022, 0.5424, 0.2824], ["O", 0.7147, 0.1574, 0.1875], ["Si", 0.3296, 0.9285, 0.0382], ["Si", 0.4884, 0.2221, 0.0911], ["O", 0.8259, 0.8654, 0.8648], ["O", 0.631, 0.138, 0.3894], ["O", 0.5247, 0.2134, 0.6113], ["O", 0.7304, 0.389, 0.963], ["O", 0.1735, 0.3132, 0.5038], ["O", 0.0089, 0.963, 0.9205], ["O", 0.6395, 0.5621, 0.6515], ["O", 0.1315, 0.5432, 0.4142], ["Si", 0.9094, 0.6659, 0.6031], ["Hf", 0.8876, 0.0825, 0.6307], ["Si", 0.3552, 0.9608, 0.7889], ["O", 0.8436, 0.5526, 0.5603], ["Si", 0.2631, 0.1597, 0.1534], ["O", 0.0289, 0.622, 0.6457], ["Hf", 0.1771, 0.7353, 0.8969], ["Hf", 0.1, 0.0496, 0.7797], ["Si", 0.3028, 0.5796, 0.7162], ["O", 0.1637, 0.8089, 0.4348], ["O", 0.5431, 0.4564, 0.8601], ["O", 0.222, 0.9318, 0.783], ["O", 0.4208, 0.4297, 0.5253], ["Si", 0.4401, 0.7645, 0.205], ["O", 0.4211, 0.8532, 0.1057], ["O", 0.9262, 0.1066, 0.7905], ["O", 0.1478, 0.3661, 0.9551], ["Hf", 0.4928, 0.5767, 0.5321], ["O", 0.8563, 0.003, 0.464], ["O", 0.3835, 0.0749, 0.7157], ["O", 0.8, 0.8088, 0.2205], ["Si", 0.4614, 0.8588, 0.5937], ["O", 0.1779, 0.5864, 0.9639], ["Hf", 0.2665, 0.4399, 0.4522], ["O", 0.3937, 0.6372, 0.1835], ["O", 0.1331, 0.1073, 0.4528], ["Hf", 0.7124, 0.5279, 0.0505], ["O", 0.7278, 0.1494, 0.6053], ["O", 0.2495, 0.6971, 0.7543], ["O", 0.7376, 0.5286, 0.2198], ["Si", 0.4667, 0.5175, 0.9654], ["Si", 0.289, 0.8601, 0.4038], ["Hf", 0.6861, 0.0122, 0.4823], ["Hf", 0.5862, 0.6444, 0.8008], ["O", 0.6604, 0.9001, 0.3675], ["O", 0.2673, 0.4752, 0.7952], ["O", 0.1498, 0.1614, 0.6686], ["Si", 0.6731, 0.8515, 0.2412], ["O", 0.521, 0.9896, 0.566], ["Si", 0.6422, 0.2228, 0.2834], ["Si", 0.658, 0.472, 0.3129], ["O", 0.5532, 0.5108, 0.0694], ["O", 0.7629, 0.9435, 0.6553], ["O", 0.7073, 0.3637, 0.5881], ["O", 0.1433, 0.2082, 0.1158], ["O", 0.5402, 0.2829, 0.982], ["O", 0.3734, 0.8053, 0.316], ["O", 0.5297, 0.0938, 0.0791], ["O", 0.6517, 0.2757, 0.7818], ["Si", 0.7222, 0.4961, 0.5668], ["Hf", 0.9979, 0.9084, 0.45], ["O", 0.2831, 0.0302, 0.1159], ["O", 0.3122, 0.4426, 0.2896], ["O", 0.4368, 0.5969, 0.6948], ["O", 0.9651, 0.2353, 0.9972], ["O", 0.2762, 0.1812, 0.2885], ["Si", 0.651, 0.2534, 0.647], ["O", 0.0168, 0.9706, 0.6171], ["Hf", 0.1305, 0.6587, 0.5191], ["Si", 0.9088, 0.8808, 0.1717], ["O", 0.387, 0.9723, 0.9204], ["O", 0.2534, 0.5624, 0.5889], ["O", 0.0192, 0.7525, 0.8613], ["O", 0.2665, 0.9804, 0.3507], ["O", 0.5278, 0.7526, 0.5507], ["O", 0.3851, 0.6073, 0.4041], ["O", 0.988, 0.8924, 0.2834], ["Si", 0.1011, 0.2431, 0.9904], ["O", 0.9557, 0.7494, 0.4985], ["O", 0.1455, 0.1499, 0.9022], ["Si", 0.2595, 0.1053, 0.3989], ["O", 0.8911, 0.0029, 0.1142], ["Si", 0.4416, 0.1075, 0.5974], ["O", 0.3517, 0.4539, 0.9937], ["O", 0.7287, 0.0899, 0.978], ["O", 0.5755, 0.7562, 0.2265], ["O", 0.6941, 0.3414, 0.3277], ["O", 0.3555, 0.1286, 0.4946], ["Si", 0.9454, 0.8416, 0.9291], ["Si", 0.6213, 0.3451, 0.8943], ["Si", 0.2315, 0.4675, 0.9288], ["Si", 0.1036, 0.2062, 0.5494], ["O", 0.529, 0.262, 0.2158], ["Hf", 0.8941, 0.0901, 0.9678], ["O", 0.3552, 0.2339, 0.0872], ["O", 0.6578, 0.5259, 0.4457], ["O", 0.343, 0.8696, 0.5277], ["O", 0.9684, 0.2098, 0.5574], ["O", 0.4295, 0.8643, 0.7261], ["O", 0.8318, 0.7338, 0.6876], ["Si", 0.6633, 0.0682, 0.0946], ["O", 0.6393, 0.7958, 0.7688], ["O", 0.4571, 0.6421, 0.913], ["Si", 0.7644, 0.8397, 0.7437], ["O", 0.6574, 0.9432, 0.1435], ["O", 0.528, 0.4916, 0.2872]]}, "structure_after_r2scan": {"lattice_angstrom": [[12.269, -0.406, 0.158], [-0.406, 12.083, -0.078], [0.158, -0.078, 11.61]], "sites_fractional": [["O", 0.6995, 0.6431, 0.9165], ["O", 0.2125, 0.835, 0.0165], ["O", 0.9292, 0.7948, 0.0614], ["Si", 0.4128, 0.5395, 0.2789], ["O", 0.7163, 0.1638, 0.1741], ["Si", 0.3182, 0.9187, 0.0404], ["Si", 0.4985, 0.2091, 0.0866], ["O", 0.8288, 0.8623, 0.8645], ["O", 0.6498, 0.1375, 0.3893], ["O", 0.5413, 0.2106, 0.6053], ["O", 0.7332, 0.4133, 0.952], ["O", 0.175, 0.3155, 0.5018], ["O", 0.0107, 0.9529, 0.9167], ["O", 0.6317, 0.5622, 0.6514], ["O", 0.1274, 0.5567, 0.4228], ["Si", 0.8964, 0.6727, 0.6009], ["Hf", 0.8907, 0.0847, 0.6348], ["Si", 0.3509, 0.9619, 0.7839], ["O", 0.8291, 0.5627, 0.5501], ["Si", 0.2745, 0.1504, 0.1525], ["O", 0.0077, 0.6298, 0.6489], ["Hf", 0.1559, 0.7137, 0.9215], ["Hf", 0.1034, 0.0438, 0.7736], ["Si", 0.3016, 0.5963, 0.7251], ["O", 0.1563, 0.8221, 0.4422], ["O", 0.5415, 0.4544, 0.8574], ["O", 0.2223, 0.9399, 0.762], ["O", 0.3977, 0.4565, 0.535], ["Si", 0.424, 0.7575, 0.199], ["O", 0.4073, 0.8438, 0.0975], ["O", 0.9377, 0.1058, 0.7937], ["O", 0.1599, 0.3524, 0.9542], ["Hf", 0.4969, 0.5899, 0.5346], ["O", 0.8588, 0.0014, 0.4652], ["O", 0.3956, 0.078, 0.7204], ["O", 0.7772, 0.8076, 0.2145], ["Si", 0.4628, 0.8596, 0.5889], ["O", 0.1756, 0.5681, 0.984], ["Hf", 0.252, 0.456, 0.4622], ["O", 0.4007, 0.6251, 0.1718], ["O", 0.1501, 0.1028, 0.4515], ["Hf", 0.7141, 0.5461, 0.0463], ["O", 0.7412, 0.1571, 0.6106], ["O", 0.2482, 0.7015, 0.7857], ["O", 0.7274, 0.5379, 0.2203], ["Si", 0.4707, 0.5142, 0.9675], ["Si", 0.2839, 0.8555, 0.4008], ["Hf", 0.6935, 0.0157, 0.4844], ["Hf", 0.5843, 0.6531, 0.802], ["O", 0.658, 0.9047, 0.3703], ["O", 0.2682, 0.4851, 0.798], ["O", 0.156, 0.1634, 0.6684], ["Si", 0.6594, 0.8579, 0.2394], ["O", 0.5202, 0.9915, 0.559], ["Si", 0.6463, 0.2178, 0.2793], ["Si", 0.6468, 0.4672, 0.3061], ["O", 0.5603, 0.5142, 0.0666], ["O", 0.7632, 0.9501, 0.6606], ["O", 0.709, 0.3689, 0.5843], ["O", 0.1619, 0.201, 0.1212], ["O", 0.5554, 0.292, 0.9931], ["O", 0.331, 0.7841, 0.297], ["O", 0.5428, 0.0903, 0.0524], ["O", 0.6551, 0.2816, 0.7831], ["Si", 0.7112, 0.4993, 0.5621], ["Hf", 0.9938, 0.9107, 0.4501], ["O", 0.2807, 0.0191, 0.123], ["O", 0.3072, 0.4562, 0.3013], ["O", 0.4313, 0.6196, 0.6982], ["O", 0.982, 0.2208, 0.0136], ["O", 0.2934, 0.1769, 0.2886], ["Si", 0.6623, 0.2549, 0.6464], ["O", 0.0124, 0.9731, 0.6197], ["Hf", 0.1205, 0.6714, 0.5297], ["Si", 0.8938, 0.8731, 0.1727], ["O", 0.3713, 0.9667, 0.9201], ["O", 0.2434, 0.5897, 0.5984], ["O", 0.009, 0.7378, 0.8667], ["O", 0.2933, 0.9797, 0.3582], ["O", 0.5386, 0.7629, 0.5553], ["O", 0.4278, 0.623, 0.3897], ["O", 0.9729, 0.8812, 0.2831], ["Si", 0.1138, 0.231, 0.997], ["O", 0.9509, 0.755, 0.4983], ["O", 0.149, 0.1377, 0.9056], ["Si", 0.2765, 0.1032, 0.4019], ["O", 0.8878, 0.9939, 0.1175], ["Si", 0.4521, 0.1076, 0.5971], ["O", 0.3545, 0.4503, 0.996], ["O", 0.7453, 0.0808, 0.9681], ["O", 0.5531, 0.7715, 0.2299], ["O", 0.688, 0.3432, 0.3173], ["O", 0.3659, 0.1336, 0.5004], ["Si", 0.9416, 0.8334, 0.9264], ["Si", 0.6244, 0.3568, 0.8936], ["Si", 0.2374, 0.4621, 0.9352], ["Si", 0.1137, 0.2016, 0.5465], ["O", 0.528, 0.2316, 0.2218], ["Hf", 0.9056, 0.0802, 0.9704], ["O", 0.3697, 0.2148, 0.0764], ["O", 0.644, 0.5201, 0.4424], ["O", 0.3506, 0.8453, 0.5175], ["O", 0.9824, 0.1998, 0.5507], ["O", 0.4236, 0.8688, 0.7223], ["O", 0.8159, 0.7396, 0.6813], ["Si", 0.6685, 0.0687, 0.0818], ["O", 0.635, 0.8066, 0.7759], ["O", 0.4635, 0.6376, 0.9199], ["Si", 0.76, 0.8446, 0.7457], ["O", 0.6531, 0.9506, 0.1434], ["O", 0.5201, 0.4675, 0.2756]]}, "notes_on_the_results": {"known_limit": "Against 12 measured cases on GaN and SiC, ten of this method's conduction edges were within about 0.8 eV, as often high as low. MgO's was about 3 eV too low, and that of an oxide of Al and Ti 1.5 eV too high. So a change in the barrier for electrons between insulators was no better than predicting none. "}, "run_times": ["r²SCAN and HSE06 on the channel's crystal in our DFT code (4 atoms): 11 s on 16 vCPUs (Intel Xeon).", "melt, quench and vibrations of the glass with PET-MAD, 6 runs (111 atoms): 2,100 to 2,562 s each on 4 vCPUs (AMD EPYC).", "r²SCAN relaxation of the glass in our DFT code, 6 runs (111 atoms): 136 to 384 s each on 16 vCPUs (AMD EPYC, Intel Xeon).", "levels of the glass in our DFT code, once with HSE06 and twice with dielectric-dependent PBE0, 6 runs (111 atoms): 381 to 595 s each on 16 vCPUs (AMD EPYC, Intel Xeon).", "melt and quench of the insulator on the channel with PET-MAD, 10 runs (297 atoms): 703 to 1,660 s each on 16 vCPUs (AMD EPYC, Intel Xeon).", "r²SCAN relaxation of the stack in our DFT code, 10 runs (387 atoms): 395 to 1,138 s each on 16 vCPUs (AMD EPYC, Intel Xeon)."]}